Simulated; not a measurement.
{"material": "HfNi₂Si₂ on AlGaN₂(0001)", "family": "contacts to nitride semiconductors", "design": {"semiconductor": "AlGaN2", "face": "(0001)", "contact": "HfNi2Si2"}, "name": "HfNi₂Si₂ on AlGaN₂(0001)", "semiconductor": "AlGaN2", "semiconductor_face": "(0001)", "contact": "HfNi2Si2", "contact_structure": "relaxed from COD 1539240", "contact_space_group": "I4/mmm", "spin": "none, so any magnetic order is left out", "terminating_element": null, "segregated_element": null, "method": "Periodic cells of alternating semiconductor and contact, each with two interfaces and its own orientation of the contact, which takes the strain. The learned potential PET-MAD chose each cell's endings and arrangement. Our DFT code then relaxed all but the semiconductor's middle in r²SCAN (PAW, 480 eV). A barrier joins r²SCAN's Fermi level to the bulk's HSE06 band edges through the electrostatic potential in that middle, with spin–orbit coupling in the valence edge. It is the named face's, and the interface energy is the mean of that face's and the opposite one's. The interface energy is against the bulk semiconductor and the strained contact, whose strain energy is the learned potential's, at the chemical potentials given, which are in the middle of any range that is left free, and against the pure element for any added atoms. That with no reservoir has each cell at the potentials that favour it least, of those that the two crystals allow with the difference between the two mixed elements held as given. A relaxation has settled once its forces are under 0.12 eV/Å and the next step promises under 0.03 eV, or once they are under 0.35 eV/Å and two steps have gained under 0.03 eV.", "check_against_measurements": {"summary": "This method failed its comparison with measurements on such contacts. Against published electron barriers of 13 contacts on GaN and AlN, it was 1.16 eV off (root mean square), though studies of n-type and p-type layers differ by more than that among themselves. Within one study, the difference between two contacts was 1.00 eV off, which is worse than the 0.42 eV of predicting none. AlGaN₂, BN, most compounds and interface energies are unchecked. That comparison came before the search was made to favour stoichiometric faces, and a rerun of most of its cases was still worse than predicting none. The calculated gaps of GaN and AlN are 3.15 and 5.61 eV, against a measured 3.43 (Liu et al., MRS Proceedings) and 6.02 (Physical Review B 82, 075208, 2010). So these values are this method's, and aren't known to be a real contact's.", "properties": {}}, "notes": ["across this face the ordered alloy is a stack of pure planes, and each face is tried with only three of its four endings, so which parent compound's layer the contact meets, and a surplus of up to a plane, needn't be a preference", "on this polar face the barrier is rough, as the potential's slope in the semiconductor's middle is followed in a straight line to the face", "every interface is clean and at 0 K; the search lets the outer 3 to 4 Å of each crystal mix, which for a reactive metal can take up most or all of the contact, as that may be only 11 Å thick", "the search is short and can miss the lowest arrangement, and the barriers have no image lowering or band bending", "the k-mesh is shifted to leave out the zone's centre, so states at a band's very edge aren't sampled; a negative barrier means that the Fermi level lies in the band, and its size is rough", "VASP supplied the band edges' small steps from the k-mesh to the true extrema, and the spin–orbit shift", "the two mixed elements' chemical potentials differ as the energies of formation of AlN and GaN do, or as nearly as the contact allows", "in choosing the cells, any more or less N than a stoichiometric face has was priced at whichever end of the semiconductor's range of chemical potentials favours it least", "AlGaN₂ is an ordered crystal, which stands for the alloy with equal parts", "the search could add or remove outer atoms, so the element that meets the contact needn't be the one that usually ends this face"], "caution": "Some of these results are doubtful; see the notes after them.", "electron_barrier_eV": 1.05, "hole_barrier_eV": 3.13, "hse06_band_gap_eV": 4.18, "interface_energy_J_per_m2": 0.53, "interface_energy_with_no_reservoir_J_per_m2": 2.3, "values_are": "means over the cells", "cells_without_a_result": 0, "barrier_standard_error_eV": 0.19, "barrier_standard_error_is": "from the 0.27 eV by which such a contact's cells usually scatter", "chemical_potentials_against_the_elements_eV": {"Al": -2.6, "Ga": -0.65, "N": -0.65, "Hf": -1.29, "Ni": -0.65, "Si": -0.65}, "cells": [{"contact_face": "(110)", "contact_strains_percent": [3.5, -2.0], "area_angstrom2": 25.7, "formula": "Al12Ga12Hf6N27Ni10Si12", "electron_barrier_eV": 1.2, "hole_barrier_eV": 2.99, "interface_energy_J_per_m2": 0.42, "rough_electron_barrier_at_the_opposite_face_eV": 0.82, "k_mesh": [6, 6, 1], "largest_force_eV_per_angstrom": 0.035, "relaxation_settled": true, "thickest_mixed_layer_angstrom": 0.0, "contact_atoms": 28, "contact_atoms_over_3.6_angstrom_from_the_semiconductors": 18, "structure_from_the_learned_potential": {"lattice_angstrom": [[0.0, 5.448, 0.0], [-4.718, -2.724, 0.0], [-1.569, 1.95, 36.717]], "species": ["Si", "Si", "Hf", "Ni", "Ni", "Hf", "Si", "Si", "N", "N", "N", "Ga", "Ga", "Ga", "N", "N", "N", "Al", "Al", "Al", "N", "N", "N", "Ga", "Ga", "Ga", "N", "N", "N", "Al", "Al", "Al", "N", "N", "N", "Ga", "Ga", "Ga", "N", "N", "N", "Al", "Al", "Al", "N", "N", "N", "Ga", "Ga", "Ga", "N", "N", "N", "Al", "Al", "Al", "N", "N", "N", "Si", "Si", "Hf", "Ni", "Ni", "Si", "Si", "Hf", "Ni", "Ni", "Hf", "Si", "Si", "Ni", "Ni", "Hf", "Si", "Si", "Ni", "Ni"], "cartesian_positions_angstrom": [[-2.734, 2.718, -15.17], [-0.412, 2.716, -15.171], [-1.573, -0.012, -15.224], [-3.925, -1.364, -13.73], [-3.935, 1.358, -13.731], [-1.571, 2.734, -12.7], [-2.798, 0.002, -12.334], [-0.344, 0.002, -12.333], [-1.574, 2.728, -10.562], [-0.02, -0.004, -10.541], [-3.126, -0.004, -10.541], [-0.004, 1.823, -9.867], [-3.142, 1.823, -9.866], [-1.574, 4.516, -9.81], [-3.149, 1.816, -7.928], [-4.714, -0.908, -7.928], [-1.572, 4.539, -7.892], [-1.573, 2.718, -7.308], [-4.714, -2.721, -7.305], [-3.149, 0.002, -7.305], [-3.148, 0.002, -5.436], [0.0, 0.002, -5.436], [-1.574, 2.722, -5.438], [-4.719, -0.907, -4.746], [-1.574, 4.54, -4.75], [-3.146, 1.817, -4.746], [-4.718, -0.908, -2.798], [-1.573, 4.54, -2.798], [-3.145, 1.816, -2.798], [-3.145, 0.0, -2.226], [0.0, 0.0, -2.226], [-1.573, 2.724, -2.226], [-3.145, 0.0, -0.334], [0.0, 0.0, -0.334], [-1.573, 2.724, -0.334], [-4.718, -0.908, 0.334], [-1.573, 4.54, 0.334], [-3.145, 1.816, 0.334], [-4.718, -0.908, 2.3], [-1.573, 4.54, 2.3], [-3.145, 1.816, 2.3], [-3.145, 0.0, 2.872], [0.0, 0.0, 2.872], [-1.573, 2.724, 2.872], [-3.147, 0.002, 4.771], [0.003, -0.0, 4.78], [-1.577, 2.724, 4.781], [-4.715, -0.904, 5.413], [-1.577, 4.545, 5.413], [-3.146, 1.81, 5.426], [0.008, 1.824, 7.394], [-1.58, -0.9, 7.394], [-3.144, 1.804, 7.429], [-0.002, 0.007, 7.92], [-1.569, 2.732, 7.922], [-3.145, -0.012, 7.971], [-0.11, 0.079, 9.831], [-3.148, -0.177, 9.967], [-1.468, 2.804, 9.834], [-1.512, -0.886, 10.562], [-0.062, 1.835, 10.562], [-3.146, 1.79, 11.124], [-0.795, 3.335, 12.383], [-0.773, 0.612, 12.383], [-4.291, 1.946, 13.688], [-1.999, 1.945, 13.689], [-3.143, -0.789, 13.693], [-0.78, 3.303, 15.015], [-0.788, 0.579, 15.017], [-3.143, 1.945, 16.313], [-2.004, -0.784, 16.316], [-4.284, -0.783, 16.316], [-0.785, 0.58, 17.625], [-0.781, 3.305, 17.626], [-3.143, -0.782, 18.923], [-1.999, 1.942, 18.932], [-4.288, 1.943, 18.933], [-0.784, 3.305, 20.254], [-0.78, 0.582, 20.256]]}, "structure_relaxed_in_r2scan": {"lattice_angstrom": [[0.0, 5.448, 0.0], [-4.718, -2.724, 0.0], [-1.564, 1.9, 36.72]], "species": ["Si", "Si", "Hf", "Ni", "Ni", "Hf", "Si", "Si", "N", "N", "N", "Ga", "Ga", "Ga", "N", "N", "N", "Al", "Al", "Al", "N", "N", "N", "Ga", "Ga", "Ga", "N", "N", "N", "Al", "Al", "Al", "N", "N", "N", "Ga", "Ga", "Ga", "N", "N", "N", "Al", "Al", "Al", "N", "N", "N", "Ga", "Ga", "Ga", "N", "N", "N", "Al", "Al", "Al", "N", "N", "N", "Si", "Si", "Hf", "Ni", "Ni", "Si", "Si", "Hf", "Ni", "Ni", "Hf", "Si", "Si", "Ni", "Ni", "Hf", "Si", "Si", "Ni", "Ni"], "cartesian_positions_angstrom": [[-2.741, 2.731, -15.163], [-0.406, 2.727, -15.163], [-1.575, 0.002, -15.255], [-3.934, -1.358, -13.693], [-3.929, 1.365, -13.697], [-1.574, 2.732, -12.713], [-2.784, 0.001, -12.321], [-0.361, -0.0, -12.32], [-1.573, 2.726, -10.532], [-0.017, -0.01, -10.502], [-3.128, -0.009, -10.503], [-0.005, 1.818, -9.879], [-3.14, 1.818, -9.878], [-1.573, 4.511, -9.812], [-3.146, 1.816, -7.904], [-4.717, -0.908, -7.904], [-1.572, 4.538, -7.867], [-1.573, 2.717, -7.315], [-4.713, -2.722, -7.316], [-3.15, 0.002, -7.316], [-3.147, 0.001, -5.424], [0.002, 0.001, -5.424], [-1.572, 2.72, -5.422], [-4.718, -0.909, -4.757], [-1.573, 4.54, -4.762], [-3.146, 1.815, -4.757], [-4.718, -0.908, -2.798], [-1.573, 4.54, -2.798], [-3.145, 1.816, -2.798], [-3.145, 0.0, -2.226], [0.0, 0.0, -2.226], [-1.573, 2.724, -2.226], [-3.145, 0.0, -0.334], [0.0, 0.0, -0.334], [-1.573, 2.724, -0.334], [-4.718, -0.908, 0.334], [-1.573, 4.54, 0.334], [-3.145, 1.816, 0.334], [-4.718, -0.908, 2.3], [-1.573, 4.54, 2.3], [-3.145, 1.816, 2.3], [-3.145, 0.0, 2.872], [0.0, 0.0, 2.872], [-1.573, 2.724, 2.872], [-3.146, 0.008, 4.759], [0.004, 0.001, 4.766], [-1.577, 2.726, 4.767], [-4.714, -0.902, 5.422], [-1.576, 4.547, 5.422], [-3.146, 1.815, 5.443], [0.005, 1.829, 7.375], [-1.578, -0.894, 7.375], [-3.146, 1.813, 7.423], [-0.008, 0.017, 7.95], [-1.565, 2.741, 7.947], [-3.146, -0.01, 7.996], [-0.141, 0.111, 9.832], [-3.146, -0.202, 9.921], [-1.432, 2.835, 9.826], [-1.538, -0.873, 10.58], [-0.039, 1.856, 10.579], [-3.149, 1.847, 11.176], [-0.762, 3.297, 12.359], [-0.811, 0.572, 12.356], [-4.299, 1.908, 13.684], [-1.991, 1.906, 13.683], [-3.143, -0.87, 13.636], [-0.777, 3.259, 14.984], [-0.79, 0.54, 14.985], [-3.144, 1.898, 16.319], [-1.995, -0.827, 16.292], [-4.286, -0.828, 16.294], [-0.785, 0.538, 17.602], [-0.781, 3.262, 17.608], [-3.138, -0.819, 18.921], [-1.987, 1.898, 18.926], [-4.296, 1.908, 18.926], [-0.78, 3.265, 20.258], [-0.78, 0.543, 20.268]]}}, {"contact_face": "(001)", "contact_strains_percent": [3.5, -0.4], "area_angstrom2": 42.8, "formula": "Al20Ga19Hf13N44Ni18Si18", "electron_barrier_eV": 0.91, "hole_barrier_eV": 3.27, "interface_energy_J_per_m2": 0.65, "rough_electron_barrier_at_the_opposite_face_eV": 1.76, "k_mesh": [6, 4, 1], "largest_force_eV_per_angstrom": 0.087, "relaxation_settled": true, "thickest_mixed_layer_angstrom": 1.9, "contact_atoms": 49, "contact_atoms_over_3.6_angstrom_from_the_semiconductors": 27, "structure_from_the_learned_potential": {"lattice_angstrom": [[0.0, 5.448, 0.0], [-7.864, -2.724, 0.0], [-2.818, -0.732, 37.159]], "species": ["Ni", "Ni", "Ni", "Ni", "Ni", "Ni", "Si", "Si", "Si", "Hf", "Hf", "Hf", "N", "N", "N", "N", "Hf", "Ga", "Ga", "Ga", "Ga", "N", "N", "N", "N", "N", "Al", "Al", "Al", "Al", "Al", "N", "N", "N", "N", "N", "Ga", "Ga", "Ga", "Ga", "Ga", "N", "N", "N", "N", "N", "Al", "Al", "Al", "Al", "Al", "N", "N", "N", "N", "N", "Ga", "Ga", "Ga", "Ga", "Ga", "N", "N", "N", "N", "N", "Al", "Al", "Al", "Al", "Al", "N", "N", "N", "N", "N", "Ga", "Ga", "Ga", "Ga", "Ga", "N", "N", "N", "Al", "Al", "Al", "Al", "Al", "N", "N", "N", "N", "N", "N", "N", "Hf", "Hf", "Si", "Si", "Hf", "Si", "Ni", "Ni", "Ni", "Ni", "Ni", "Ni", "Si", "Si", "Si", "Hf", "Hf", "Hf", "Si", "Si", "Si", "Ni", "Ni", "Ni", "Ni", "Ni", "Ni", "Si", "Si", "Si", "Hf", "Hf", "Hf", "Si", "Si", "Si"], "cartesian_positions_angstrom": [[-5.3, -1.354, -14.88], [-2.685, 1.36, -14.871], [-5.288, 1.361, -14.878], [-0.058, 4.088, -14.805], [-0.118, 1.382, -14.761], [-2.627, 4.05, -14.691], [-6.595, 2.734, -13.556], [-3.992, -0.009, -13.519], [-1.36, 2.701, -13.334], [-4.077, 2.759, -12.711], [-6.526, 0.02, -12.694], [-1.166, 0.051, -12.459], [-2.266, 1.826, -11.976], [-6.355, 0.026, -10.598], [-4.714, 2.739, -10.595], [-0.258, 0.081, -10.518], [-3.065, 1.687, -10.034], [-6.404, 1.896, -9.966], [-4.589, -0.827, -9.934], [-0.116, 1.954, -9.81], [-1.665, 4.255, -9.769], [-6.302, 1.829, -7.988], [-4.723, -0.91, -7.929], [-3.127, 1.808, -7.903], [-7.85, -0.906, -7.865], [-1.58, 4.537, -7.828], [-4.728, 2.724, -7.351], [-6.28, 0.014, -7.341], [-7.856, -2.723, -7.318], [-3.158, -0.013, -7.285], [-1.565, 2.715, -7.263], [-6.287, 0.01, -5.45], [-3.153, -0.0, -5.416], [-4.724, 2.724, -5.46], [0.006, -0.002, -5.433], [-1.575, 2.719, -5.399], [-7.854, -0.908, -4.756], [-4.726, -0.911, -4.758], [-6.288, 1.817, -4.757], [-1.57, 4.544, -4.75], [-3.156, 1.818, -4.753], [-7.864, -0.908, -2.798], [-4.718, -0.908, -2.798], [-6.291, 1.816, -2.798], [-1.573, 4.54, -2.798], [-3.145, 1.816, -2.798], [-6.291, 0.0, -2.226], [-3.145, 0.0, -2.226], [-4.718, 2.724, -2.226], [0.0, 0.0, -2.226], [-1.573, 2.724, -2.226], [-6.291, 0.0, -0.334], [-3.145, 0.0, -0.334], [-4.718, 2.724, -0.334], [0.0, 0.0, -0.334], [-1.573, 2.724, -0.334], [-7.864, -0.908, 0.334], [-4.718, -0.908, 0.334], [-6.291, 1.816, 0.334], [-1.573, 4.54, 0.334], [-3.145, 1.816, 0.334], [-7.864, -0.908, 2.3], [-4.718, -0.908, 2.3], [-6.291, 1.816, 2.3], [-1.573, 4.54, 2.3], [-3.145, 1.816, 2.3], [-6.291, 0.0, 2.872], [-3.145, 0.0, 2.872], [-4.718, 2.724, 2.872], [0.0, 0.0, 2.872], [-1.573, 2.724, 2.872], [-6.297, -0.003, 4.771], [-3.141, 0.004, 4.779], [-4.714, 2.721, 4.77], [-0.006, 0.004, 4.779], [-1.574, 2.724, 4.79], [-7.862, -0.907, 5.43], [-4.718, -0.908, 5.399], [-6.292, 1.817, 5.398], [-1.573, 4.541, 5.427], [-3.148, 1.818, 5.43], [-6.292, 1.815, 7.365], [-4.717, -0.91, 7.365], [-1.573, 4.539, 7.424], [-6.254, 0.021, 7.925], [-4.756, 2.744, 7.927], [-7.847, 2.708, 7.942], [-3.163, -0.017, 7.942], [-1.573, 2.717, 7.96], [-7.849, -0.906, 7.44], [-3.16, 1.817, 7.441], [-7.747, 2.627, 9.852], [-3.267, -0.097, 9.852], [-1.574, 2.652, 9.882], [-6.091, 0.135, 9.856], [-4.923, 2.858, 9.858], [-7.698, -0.898, 10.792], [-3.317, 1.825, 10.794], [-6.331, 1.824, 10.666], [-4.682, -0.897, 10.666], [-1.574, 4.528, 10.9], [-1.575, 2.54, 12.826], [-7.508, 1.144, 12.697], [-3.505, 3.875, 12.696], [-5.838, 3.084, 12.682], [-5.17, 0.372, 12.685], [-2.768, 0.668, 13.116], [-0.37, 0.671, 13.118], [-4.256, 2.079, 13.972], [-1.569, 4.514, 14.082], [-6.737, -0.653, 13.971], [-6.813, 2.054, 15.287], [-4.182, -0.67, 15.292], [-1.566, 1.912, 15.469], [-4.206, 2.023, 16.325], [-1.565, 4.668, 16.405], [-6.792, -0.698, 16.327], [-5.49, 0.643, 17.592], [-2.895, 3.34, 17.628], [-0.245, 0.633, 17.6], [-5.503, 3.371, 17.584], [-2.888, 0.63, 17.596], [-0.238, 3.341, 17.634], [-6.792, 2.002, 18.824], [-4.197, -0.729, 18.83], [-1.571, 1.982, 18.827], [-1.564, 4.713, 19.975], [-6.816, -0.735, 19.967], [-4.183, 1.991, 19.971], [-6.769, 2.023, 21.116], [-4.2, -0.752, 21.123], [-1.601, 1.981, 21.119]]}, "structure_relaxed_in_r2scan": {"lattice_angstrom": [[0.0, 5.448, 0.0], [-7.864, -2.724, 0.0], [-2.839, -0.78, 37.094]], "species": ["Ni", "Ni", "Ni", "Ni", "Ni", "Ni", "Si", "Si", "Si", "Hf", "Hf", "Hf", "N", "N", "N", "N", "Hf", "Ga", "Ga", "Ga", "Ga", "N", "N", "N", "N", "N", "Al", "Al", "Al", "Al", "Al", "N", "N", "N", "N", "N", "Ga", "Ga", "Ga", "Ga", "Ga", "N", "N", "N", "N", "N", "Al", "Al", "Al", "Al", "Al", "N", "N", "N", "N", "N", "Ga", "Ga", "Ga", "Ga", "Ga", "N", "N", "N", "N", "N", "Al", "Al", "Al", "Al", "Al", "N", "N", "N", "N", "N", "Ga", "Ga", "Ga", "Ga", "Ga", "N", "N", "N", "Al", "Al", "Al", "Al", "Al", "N", "N", "N", "N", "N", "N", "N", "Hf", "Hf", "Si", "Si", "Hf", "Si", "Ni", "Ni", "Ni", "Ni", "Ni", "Ni", "Si", "Si", "Si", "Hf", "Hf", "Hf", "Si", "Si", "Si", "Ni", "Ni", "Ni", "Ni", "Ni", "Ni", "Si", "Si", "Si", "Hf", "Hf", "Hf", "Si", "Si", "Si"], "cartesian_positions_angstrom": [[-5.295, -1.331, -14.845], [-2.658, 1.404, -14.822], [-5.26, 1.386, -14.848], [-0.034, 4.116, -14.816], [-0.101, 1.421, -14.684], [-2.612, 4.091, -14.655], [-6.594, 2.744, -13.528], [-3.969, 0.016, -13.477], [-1.352, 2.751, -13.297], [-4.077, 2.774, -12.709], [-6.501, 0.048, -12.689], [-1.191, 0.071, -12.477], [-2.196, 1.907, -11.903], [-6.393, 0.028, -10.57], [-4.724, 2.752, -10.584], [-0.264, 0.048, -10.508], [-3.067, 1.714, -10.042], [-6.4, 1.9, -9.959], [-4.599, -0.783, -9.936], [-0.116, 1.912, -9.807], [-1.658, 4.259, -9.755], [-6.306, 1.825, -7.964], [-4.732, -0.913, -7.91], [-3.128, 1.805, -7.897], [-7.853, -0.915, -7.845], [-1.575, 4.534, -7.804], [-4.73, 2.723, -7.358], [-6.284, 0.008, -7.342], [-7.857, -2.728, -7.309], [-3.161, -0.016, -7.302], [-1.569, 2.71, -7.275], [-6.288, 0.008, -5.437], [-3.153, -0.003, -5.412], [-4.722, 2.721, -5.448], [0.008, -0.003, -5.414], [-1.574, 2.716, -5.394], [-7.854, -0.909, -4.762], [-4.725, -0.914, -4.768], [-6.286, 1.815, -4.761], [-1.572, 4.54, -4.761], [-3.155, 1.814, -4.761], [-7.864, -0.908, -2.798], [-4.718, -0.908, -2.798], [-6.291, 1.816, -2.798], [-1.573, 4.54, -2.798], [-3.145, 1.816, -2.798], [-6.291, 0.0, -2.226], [-3.145, 0.0, -2.226], [-4.718, 2.724, -2.226], [0.0, 0.0, -2.226], [-1.573, 2.724, -2.226], [-6.291, 0.0, -0.334], [-3.145, 0.0, -0.334], [-4.718, 2.724, -0.334], [0.0, 0.0, -0.334], [-1.573, 2.724, -0.334], [-7.864, -0.908, 0.334], [-4.718, -0.908, 0.334], [-6.291, 1.816, 0.334], [-1.573, 4.54, 0.334], [-3.145, 1.816, 0.334], [-7.864, -0.908, 2.3], [-4.718, -0.908, 2.3], [-6.291, 1.816, 2.3], [-1.573, 4.54, 2.3], [-3.145, 1.816, 2.3], [-6.291, 0.0, 2.872], [-3.145, 0.0, 2.872], [-4.718, 2.724, 2.872], [0.0, 0.0, 2.872], [-1.573, 2.724, 2.872], [-6.298, -0.003, 4.762], [-3.137, 0.004, 4.772], [-4.712, 2.721, 4.762], [-0.008, 0.004, 4.772], [-1.573, 2.726, 4.782], [-7.864, -0.907, 5.44], [-4.717, -0.906, 5.4], [-6.293, 1.818, 5.401], [-1.573, 4.539, 5.446], [-3.146, 1.817, 5.439], [-6.291, 1.82, 7.347], [-4.72, -0.903, 7.346], [-1.573, 4.536, 7.433], [-6.257, 0.026, 7.933], [-4.753, 2.751, 7.931], [-7.84, 2.708, 7.965], [-3.17, -0.015, 7.963], [-1.573, 2.705, 8.004], [-7.85, -0.908, 7.426], [-3.16, 1.817, 7.424], [-7.723, 2.623, 9.854], [-3.287, -0.099, 9.85], [-1.574, 2.615, 9.899], [-6.089, 0.159, 9.825], [-4.923, 2.886, 9.821], [-7.642, -0.891, 10.827], [-3.374, 1.832, 10.822], [-6.327, 1.816, 10.691], [-4.686, -0.907, 10.685], [-1.574, 4.531, 10.866], [-1.584, 2.553, 12.835], [-7.547, 1.148, 12.678], [-3.478, 3.884, 12.663], [-5.829, 3.149, 12.626], [-5.181, 0.448, 12.623], [-2.764, 0.677, 13.11], [-0.379, 0.683, 13.117], [-4.256, 2.096, 13.952], [-1.57, 4.521, 14.09], [-6.734, -0.634, 13.951], [-6.8, 2.029, 15.273], [-4.184, -0.688, 15.274], [-1.564, 1.967, 15.483], [-4.205, 2.019, 16.308], [-1.557, 4.682, 16.412], [-6.784, -0.7, 16.308], [-5.488, 0.642, 17.574], [-2.896, 3.342, 17.618], [-0.232, 0.648, 17.57], [-5.5, 3.369, 17.55], [-2.902, 0.634, 17.563], [-0.228, 3.338, 17.629], [-6.789, 2.01, 18.795], [-4.2, -0.732, 18.808], [-1.573, 1.971, 18.794], [-1.571, 4.707, 19.989], [-6.817, -0.751, 19.97], [-4.182, 1.978, 19.977], [-6.771, 2.008, 21.093], [-4.201, -0.753, 21.103], [-1.601, 1.952, 21.09]]}}], "notes_on_the_results": {"notes": ["in cells 1 and 2 the two interfaces together hold much more N than the semiconductor's formula gives, as the search could add and remove atoms; a real contact with less N to draw on could have another barrier", "in 1 of its 2 cells the two crystals have mixed, so the interface isn't abrupt: the barrier there is that of the mixed layer found, and not of the contact's own crystal and face, and the interface energy includes the heat of that reaction, as far as this thin cell and short search let it go", "the search could add or remove atoms at the chemical potentials given, as if from a reservoir, and the interface energy includes what that gained; had the two crystals been their only source, with pure elements left over or the alloy's proportions shifted, the same cells would give 2.30 J/m², or less if those elements reacted in turn"]}, "run_times": ["structure search with the learned potential PET-MAD, 2 runs (79 to 132 atoms): 348 to 546 s each on 16 vCPUs (AMD EPYC).", "r²SCAN relaxation in our DFT code, 2 runs (79 to 132 atoms): 265 to 272 s each on 16 vCPUs (AMD EPYC).", "r²SCAN single point in our DFT code (79 atoms): 240 s on 16 vCPUs (AMD EPYC).", "r²SCAN single point in our DFT code (132 atoms): 287 s on 16 vCPUs (AMD EPYC)."]}